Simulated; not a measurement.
{"formula": "NaAgReCl6", "space_group": "P-31c", "property": "electric field gradients and quadrupole couplings", "method": {"name": "r²SCAN+rVV10", "program": "dft", "known_error": "In our tests on 74 crystals, none a known magnet or with a U, 83 quadrupole couplings lay typically 10% from the measured ones, but small ones can be far off, and in four salts with nearly degenerate d orbitals Fe's Mössbauer splittings were mostly 1.6 to 3 times too large."}, "notes": ["The gradients are for atoms at rest. Vzz is the tensor's principal value of largest size. A coupling is the size of eQVzz/h, for the isotope's tabulated quadrupole moment Q (Stone, IAEA, INDC(NDS)-0833, 2021). The gradients are calculated with harder PAW data than usual, which can change the gradients at elements other than Re by about a tenth.", "Spin–orbit coupling is left out, which can move the gradients at and beside Re. In our tests it moved some heavy elements' by next to nothing, and Bi's in Bi₂Se₃ by over half.", "The gradients are those of the magnetic state, whose order, uneven filling of the orbitals or slight distortion can give a site a gradient or an asymmetry that the structure's symmetry forbids. Where it makes a site's atoms differ, the largest is given. An NQR line leaves out the hyperfine field of that order, which would split it.", "The remaining notes are on the crystal's structure and ground state.", "Without a U, the gap in r²SCAN+rVV10 of a compound with moments on an open d shell can be several times too narrow.", "With spin–orbit coupling a gap in r²SCAN+rVV10 is usually too narrow, so it needn't be nearer the real one than the gap without.", "The magnetic orders were compared without spin–orbit coupling, which is strong on Re, and can change which is lowest.", "r²SCAN+rVV10 can choose the wrong magnetic order, or give one to a crystal that really has none."], "caution": "The crystal's structure or ground state is in some doubt; see the notes after the results.", "structure": {"cell": {"a": 6.547, "c": 11.329}, "sites": [["Na", "2c", "1/3", "2/3", 0.25], ["Ag", "2b", 0, 0, 0], ["Re", "2d", "2/3", "1/3", 0.25], ["Cl", "12i", 0.0398, 0.3716, 0.6284]], "relaxed_in": "r²SCAN+rVV10", "starting_structure": "a calculated one from the Alexandria database"}, "values": {"sites": {"Na": {"Vzz_1e21_V_per_m2": 0.29, "asymmetry": 0.01, "isotope": "23Na", "quadrupole_coupling_size_MHz": 0.72, "highest_NQR_line_MHz": 0.36}, "Ag": {"Vzz_1e21_V_per_m2": -0.116, "asymmetry": 0.41}, "Re": {"Vzz_1e21_V_per_m2": -0.66, "asymmetry": 0.16, "Vzz_axis": "along c", "isotope": "187Re", "quadrupole_coupling_size_MHz": 31.0, "highest_NQR_line_MHz": 9.25}, "Cl": {"Vzz_1e21_V_per_m2": 15.8, "asymmetry": 0.35, "isotope": "35Cl", "quadrupole_coupling_size_MHz": 31.3, "highest_NQR_line_MHz": 16.0}}}, "ground_state": {"method": "r²SCAN+rVV10", "program": "dft", "energy_above_hull_meV_per_atom": 22, "magnetic_order": "antiferromagnetic"}, "notes_on_the_results": {"notes": ["By Löwdin's projections, Re's d orbitals hold 5.29 electrons, and dxy + dx²−y² − (dxz + dyz)/2 − dz² is +0.01, with z along the axis of Vzz. These counts move charge from anions to cations, so they compare only between sites with like neighbours, and to about 0.03 electron. A positive imbalance makes Vzz more positive, but uneven p orbitals, which aren't counted, often outweigh it.", "The remaining notes are on the crystal's structure and ground state.", "The ground state's band edges weren't searched for again with spin–orbit coupling, so its gap with that may be too wide."]}, "run_times": {"this_property": ["r²SCAN+rVV10 single point with electric field gradients (36 atoms, 72 k-points, spin-polarised, 800 eV cutoff): 2.8 min on 16 vCPUs (AMD EPYC).", "r²SCAN+rVV10 single point (36 atoms, 72 k-points, spin-polarised): 46 s on 16 vCPUs (AMD EPYC).", "Together these used 58 vCPU-minutes."]}}